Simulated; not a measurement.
{"formula": "La2Pd4Pt3", "space_group": "Fmmm", "property": "relaxed structure and formation energy", "method": {"name": "r²SCAN", "program": "our DFT code", "known_error": "On alloys and other crystals with few anions or none in our tests, it missed measured formation enthalpies by 0.05 eV per atom and volumes by 1.5% on average. Its competing phases and elements may have used any of our builds. Put on one zero, their energies agreed within 0.13 meV per atom in nine of ten, but about one magnetic run in fifty ended in another state."}, "notes": ["A learned potential took the relaxation's first steps, and DFT finished it. No distortion of lower symmetry was looked for, except any that an order of spins or orbitals brings, so the crystal may be unstable against one.", "The values with spin–orbit coupling rest on a further run, with no atom moved. All the others leave it out. In our tests on six compounds, our DFT code and VASP differed by 0.01 eV per atom on average in the coupling's effect on the formation energy.", "The hull is built from a list of measured and predicted phases of these elements, in the same method. Most of those were relaxed by a learned potential and then loosely by DFT, which in a few left the potential's cell as it was.", "In our tests the cohesive energies of 22 transition metals missed by 0.4 eV per atom on average, and a compound carries its elements' errors in proportion.", "The states at the Fermi level are averaged over about 0.1 eV.", "A label such as Pt1 counts that element's sites, in the structure's order.", "The formation energy is relative to double hcp La, fcc Pd (ferromagnetic in r²SCAN, unlike the real metal; the moments lower that metal by about 10 meV per Pd atom) and fcc Pt.", "Our list of phases has no other structure of this formula, so none was compared."], "values": {"formation_energy_eV_per_atom": -0.828, "energy_above_hull_meV_per_atom": 29, "cohesive_energy_eV_per_atom": 5.42, "band_gap_eV": 0.0, "states_at_fermi_level_per_eV_per_atom": 0.43, "unenhanced_sommerfeld_coefficient_mJ_per_K2_per_mol_of_atoms": 1.02, "density_g_per_cm3": 12.57, "volume_Å3_per_atom": 18.91, "magnetic_order": "none", "formation_energy_with_spin_orbit_eV_per_atom": -0.814, "band_gap_with_spin_orbit_eV": 0.0, "states_at_fermi_level_with_spin_orbit_per_eV_per_atom": 0.45, "dimensions_of_bonding": 3, "is_polar": false, "nearest_neighbours_Å": {"Pt–Pt": 2.65, "Pd–Pd": 2.67, "La–Pd": 3.08}, "neighbours": {"La": "8 Pd (2 at 3.08, 4 at 3.11 and 2 at 3.15 Å), 6 Pt (2 at 3.24 and 4 at 3.27 Å) and 1 La at 3.73 Å", "Pd": "4 Pd (1 at 2.67, 2 at 3.07 and 1 at 3.12 Å), 3 Pt (2 at 2.81 and 1 at 2.82 Å) and 4 La (1 at 3.08, 2 at 3.11 and 1 at 3.15 Å)", "Pt1": "4 Pt at 2.69 Å, 4 Pd at 2.82 Å and 4 La at 3.24 Å [icosahedron]", "Pt2": "4 Pt (2 at 2.65 and 2 at 2.69 Å), 4 Pd at 2.81 Å and 4 La at 3.27 Å [icosahedron]"}, "lowest_mixture_of_other_formulas": [{"formula": "LaPd3", "space_group": "Pm-3m", "share_of_atoms": 0.381, "formation_energy_eV_per_atom": -0.82, "structure_is_from": "the Materials Project"}, {"formula": "LaPd2Pt3", "space_group": "P6/mmm", "share_of_atoms": 0.333, "formation_energy_eV_per_atom": -0.776, "structure_is_from": "OQMD"}, {"formula": "La3Pd2Pt7", "space_group": "R-3m", "share_of_atoms": 0.286, "formation_energy_eV_per_atom": -1.001, "structure_is_from": "Alexandria"}], "energy_above_that_mixture_meV_per_atom": 29}, "structure": {"cell": {"a": 5.298, "b": 9.343, "c": 13.755}, "sites": [["La", "8i", 0, 0, 0.3644], ["Pd", "16m", 0, 0.1672, 0.171], ["Pt", "4a", 0, 0, 0], ["Pt", "8e", 0.25, 0.25, 0]], "relaxed_in": "r²SCAN", "before_relaxation": {"source": "a calculated one from the Alexandria database", "space_group": "Fmmm", "cell": {"a": 5.321, "b": 9.398, "c": 13.86}, "sites": [["La", "8i", 0, 0, 0.3652], ["Pd", "16m", 0, 0.1655, 0.1715], ["Pt", "4a", 0, 0, 0], ["Pt", "8e", 0.25, 0.25, 0]]}}, "notes_on_the_results": {"notes": ["The relaxed crystal is itself among the listed phases, one from Alexandria.", "No lower state came from starting with parallel spins."]}, "run_times": {"relaxation_and_ground_state": ["The learned potential PET-MAD, first guess at the structure, which DFT may not use (9 atoms): 10 s on 4 vCPUs (Intel Xeon).", "Our DFT code, r²SCAN single point, 5 runs (9 atoms): from 15 s (75 k-points, spin-polarised) to 27 s (600 k-points) on 4 vCPUs, summing to 99 s.", "Our DFT code, r²SCAN relaxation (9 atoms, 240 k-points, 5 steps): 17 s on 4 vCPUs (AMD EPYC 9R45).", "Our DFT code, r²SCAN relaxation (9 atoms, 600 k-points, 4 steps): 3 s on one H100 GPU.", "Our DFT code, r²SCAN single point with band energies (9 atoms, 240 k-points, bands at 218 k-points): 8 s on 16 vCPUs (AMD EPYC).", "Our DFT code, r²SCAN single point with density of states (9 atoms, 162 k-points, 1,296-point k-mesh for the density of states): 37 s on 16 vCPUs (AMD EPYC).", "Our DFT code, r²SCAN+SOC single point with density of states (9 atoms, 162 k-points, 1,296-point k-mesh for the density of states): 2.0 min on 16 vCPUs (AMD EPYC).", "Together these used 52 vCPU-minutes and 3 s of an H100."]}}